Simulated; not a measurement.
{"formula": "CaIrO3", "space_group": "Cmcm", "property": "relaxed structure and ground state", "method": {"name": "r²SCAN+D4", "program": "dft", "in_general": "The crystal is relaxed with density functional theory in a plane-wave PAW code, using r²SCAN+D4, with spin. That is r²SCAN, a meta-GGA functional, with the D4 correction for dispersion forces. DFT starts from a learned potential's guess (PET-MAD or PET-OMat) where that lies near the starting structure, and from the starting structure too where the guess goes far. A few collinear magnetic orders are tried wherever a moment survives, and the relaxation keeps the starting symmetry unless such an order lowers it. All this is at 0 K, for perfectly ordered crystals, without zero-point energy, spin–orbit coupling or a Hubbard U. D4 adds an attraction between pairs of atoms, whose strength goes by their elements, their numbers of neighbours and their estimated charges, and a term for triples. For many elements the pairs' strength can change abruptly with the number of neighbours, which put steps of up to 40 meV per atom in the energies of their measured crystals as we scaled the cells. Such steps turned up with Be, Na, Mg, K, Ca, Cr, Mn, Fe, Co, Ni, Rb, Sr, Tc, Ru, Pd, In, Sn, Cs, Ba, Eu, Re, Os, Tl and Pb, though seldom with some of them. Smaller ones, of up to about 7 meV per atom, also turned up with some of the other elements, most often Mo and W.", "caveats": ["The ground state's runs didn't search the filling of the open d or f shell, so a state of lower energy, perhaps with a gap, may have been missed."]}, "notes": ["The dispersion term of r²SCAN+D4 can change abruptly with an atom's number of neighbours. As we scaled measured crystals' cells, this put steps of up to 25 meV per atom in the energies of some with Ca. We didn't check this crystal or its elements' references for such a step. One could make its cell and energy wrong."], "structure": {"cell": {"a": 3.164, "b": 9.738, "c": 7.274}, "sites": [["Ca", "4c", 0, 0.2481, 0.25], ["Ir", "4a", 0, 0, 0], ["O", "4c", 0, 0.9215, 0.25], ["O", "8f", 0, 0.3741, 0.5508]], "relaxed_in": "r²SCAN+D4", "starting_structure": "a measured one from the Crystallography Open Database", "before_relaxation": {"space_group": "Cmcm", "cell": {"a": 3.136, "b": 9.884, "c": 7.299}, "sites": [["Ca", "4c", 0, 0.2504, 0.25], ["Ir", "4a", 0, 0, 0], ["O", "4c", 0, 0.925, 0.25], ["O", "8f", 0, 0.3728, 0.5504]]}}, "values": {"volume_Å3_per_atom": 11.21, "density_g_per_cm3": 8.31, "formation_energy_eV_per_atom": -1.928, "band_gap_eV": 0.0, "magnetic_order": "antiferromagnetic", "net_spin_moment_μB_per_formula_unit": 0.0, "largest_atomic_spin_moment_μB": 0.41}, "measured": ["Measured at 293 K: a = 3.136 Å, b = 9.884 Å and c = 7.299 Å (Martin et al., American Mineralogist, 2007; COD 9010357). The relaxed volume is 0.9% smaller. In the measured cell, the relaxed fractional coordinates put every atom within 0.04 Å of its measured place."], "notes_on_the_results": {"notes": ["Relaxed CaIrO₃: space group Cmcm, 10 atoms in the primitive cell, 11.21 Å³ per atom, 8.31 g/cm³", "Neighbours: Ca has 8 O (2 at 2.31, 4 at 2.45 and 2 at 2.51 Å) [1 more O at 3.18 Å]. Ir has 6 O (2 at 1.97 and 4 at 2.04 Å) [IrO₆ octahedron, angles 78 to 102°]. O1 has 2 Ir at 1.97 Å (134° apart) and 2 Ca at 2.31 Å. O2 has 2 Ir at 2.04 Å (102° apart) and 3 Ca (2 at 2.45 and 1 at 2.51 Å). The shortest Ca–Ir distance is 3.02 Å, Ca–Ca 3.16 Å and Ir–Ir 3.16 Å.", "Formation energy: −1.928 eV per atom, from fcc Ca (space group Fm-3m), fcc Ir (space group Fm-3m) and O₂ molecules.", "Magnetism: undecided, since the lowest states are too close to rank with confidence. One has a net moment of 1.0 μB per formula unit, and the results here are for another, which is antiferromagnetic, with no net moment. Spins are parallel out to 3.16 Å, and opposed in half of the Ir–Ir pairs at 3.64 Å and in half at 4.82 Å. The spins form (001) layers 3.6 Å apart, two up and two down. The moments within atomic spheres, whose radii are about 0.4 of each atom's shortest bond and so grow with it, are Ir ±0.41; O1 ±0.15 and 0.00; O2 ±0.09 μB.", "This is the lowest state found from 11 collinear starts. On the structure relaxed from parallel spins, rougher runs with fewer k-points give the states these energies in meV per Ir, by the share of Ir–Ir pairs that are opposed: this order (none at 3.16 Å, half at 3.64 Å and none at 5.12 Å), −6.4; none at 3.16 Å, half at 3.64 Å and all at 5.12 Å, −2.3; parallel, 0; none at 3.16 Å, none at 3.64 Å and all at 5.12 Å, +1.9; all at 3.16 Å, all at 3.64 Å and half at 5.12 Å, +34. With each relaxed and with the full k-points, this state lies 2.7 meV per Ir below parallel spins. The list leaves out further states, from +20 up.", "Band gap (r²SCAN+D4): none, as the valence and conduction bands overlap, by at least 0.41 eV. The density of states at the Fermi level, averaged over about 0.1 eV, is 0.24 per eV per atom."]}, "run_times": {"this_calculation": ["r²SCAN+D4 single point, 11 runs: from 4 s (10 atoms, 162 k-points, light settings) to 21 s (20 atoms, 80 k-points, spin-polarised, light settings) on 4 vCPUs (AMD EPYC), summing to 2.1 min.", "r²SCAN+D4 single point, 9 runs (spin-polarised): from 10 s (10 atoms, 800 k-points) to 1.8 min (20 atoms, 432 k-points) on 16 vCPUs, summing to 4.1 min.", "r²SCAN+D4 relaxation, 6 runs (spin-polarised): from 16 s (10 atoms, 864 k-points, 4 steps) to 50 s (20 atoms, 180 k-points, 13 steps) on 16 vCPUs, summing to 2.6 min.", "r²SCAN+D4 single point with band energies, 3 runs (20 atoms, 432 k-points, spin-polarised): from 31 s (bands at 14 k-points) to 60 s (bands at 188 k-points) on 16 vCPUs, summing to 2.2 min.", "Together these used 2.5 vCPU-hours."]}}